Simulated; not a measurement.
{"formula": "Ca3Mn3N5", "space_group": "P-1", "property": "orbital make-up of the electronic states", "method": {"name": "r²SCAN, with Löwdin's projections of the states", "program": "our DFT code", "known_error": "In our tests on 61 crystals, our DFT code and VASP agreed within 0.05 eV on a centre and 1 point on a share nine times in ten, but another choice of orbitals often changes a share by 10 to 60% of itself, and typically moves a centre by 0.1 eV, or by 0.3 for an early metal's d and 0.7 for a metal's p."}, "notes": ["Our DFT code projects the states on free atoms' orbitals, made orthogonal by Löwdin's method, and our own script averages over energy, so counts and shares are approximate.", "A shell's centre is the mean energy of the middle 80% of its filled states, over all its element's atoms, and its marks are the means around their 10% and 90% points. Its count includes its share of the bonds, so a formally empty shell has one too.", "What a shell has below the lowest energy that is counted, as in the 2s bands of N, O and F, is left out, so its count can be short.", "Energies are from the valence-band top, and states are counted down to −12 eV. A shell may have gaps between its marks, so its centre is a mean and needn't be a level. Weight in a distant band can pull a mark far out, and the centre too.", "The shares of the highest filled and the lowest empty state are means over any states that are degenerate with them. Those within 0.3 eV can differ, since a flatter band nearby can outweigh that state.", "The rest of the states lies in shells that aren't named, such as most elements' outer s, or in no orbital, as between the atoms. Most metals' empty p shells aren't projected on, so their neighbours' counts and shares take in part of that weight.", "The empty d shell of Ca is projected on for the shares, and not for the counts.", "The d shell of Ca is wide enough to take in part of the neighbours' states, so its weight in the filled states can be too high.", "The remaining notes are on the crystal's structure and ground state.", "r²SCAN can choose the wrong magnetic order, or give one to a crystal that really has none."], "caution": "The crystal's structure or ground state is in some doubt; see the notes after the results.", "structure": {"cell": {"a": 5.728, "b": 6.801, "c": 8.321, "alpha": 106.86, "beta": 106.35, "gamma": 93.78}, "sites": [["Ca", "2i", 0.1458, 0.1792, 0.2001], ["Ca", "2i", 0.1652, 0.3735, 0.8798], ["Ca", "2i", 0.3046, 0.906, 0.5934], ["Mn", "2i", 0.2042, 0.452, 0.5691], ["Mn", "2i", 0.3839, 0.6374, 0.2782], ["Mn", "2i", 0.4021, 0.8206, 0.9699], ["N", "2i", 0.1085, 0.5529, 0.3729], ["N", "2i", 0.2789, 0.0279, 0.8917], ["N", "2i", 0.2084, 0.7251, 0.0734], ["N", "2i", 0.337, 0.2018, 0.5029], ["N", "2i", 0.4489, 0.6075, 0.7991]], "relaxed_in": "r²SCAN", "starting_structure": "a calculated one from the Alexandria database"}, "values": {"filled_shells": {"Mn 3d": {"electrons_per_atom": 5.3, "centre_eV": -3.12, "lower_mark_eV": -5.6, "upper_mark_eV": -0.7}, "N 2p": {"electrons_per_atom": 4.5, "centre_eV": -4.0, "lower_mark_eV": -5.7, "upper_mark_eV": -1.4}}, "shares_within_0.3_eV_of_the_valence_band_top_percent": {"Mn 3d": 53, "N 2p": 33, "Ca 3d": 8, "the rest": 6}, "shares_within_0.3_eV_of_the_conduction_band_bottom_percent": {"Mn 3d": 55, "N 2p": 27, "Ca 3d": 12, "the rest": 6}, "shares_of_the_highest_filled_state_percent": {"Mn 3d": 51, "N 2p": 36, "Ca 3d": 7, "the rest": 6}, "shares_of_the_lowest_empty_state_percent": {"Mn 3d": 57, "N 2p": 26, "Ca 3d": 10, "the rest": 6}}, "ground_state": {"method": "r²SCAN", "program": "our DFT code", "energy_above_hull_meV_per_atom": 47, "magnetic_order": "antiferromagnetic"}, "notes_on_the_results": {"notes": ["The remaining notes are on the crystal's structure and ground state.", "The crystal's relaxation moved far from the starting structure.", "Calculated moments can open a gap as narrow as this crystal's in one that is really a metal, as r²SCAN's do in TaSe₂, though a real gap may also be wider."]}, "run_times": {"this_property": ["Our DFT code, r²SCAN single point with density of states, 2 runs (44 atoms, 4×4×4 k-mesh, 384-point k-mesh for the density of states, spin-polarised): 6.7 to 6.9 min each on 16 vCPUs (AMD EPYC).", "Of these, the runs added for the analysis of the shells (methods run: r²SCAN) used 1.8 vCPU-hours.", "Of these, the runs added for the analysis of the band edges (methods run: r²SCAN) used 1.8 vCPU-hours.", "A calculation may also rest on runs that weren't added for it."]}}